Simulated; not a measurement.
{"formula": "Mg2PN3", "space_group": "Cmc2_1", "property": "core-level binding energy in X-ray photoemission", "of": {"line": "Mg 2p3/2"}, "method": {"name": "HSE06 without the valence electrons' spin–orbit coupling, with a core electron taken out of one atom in a supercell of 72 atoms, and the valence electrons relaxed (ΔSCF)", "program": "dft", "known_error": "In our tests without moments, this calculation in HSE06 missed 25 measured lines of B to Ti by 0.45 eV on average, mostly on the low side."}, "notes": ["The hole leaves the supercell charged. The DFT code adds 0.56 eV for its periodic images, with the electrons' permittivity of 3.9 to 4.0 that it gives in r²SCAN.", "Counted from the valence band's top, an energy tells as much of that top as of the atom's charge, and a spectrum that is counted from the Fermi level would lie higher.", "The energies are the calculation's own, with no measured line to set their scale. In the supercell, the DFT code's search for a lower state of the electrons was off. Satellites, vibrations and surfaces are left out.", "The remaining notes are on the crystal's structure and ground state.", "The gap in r²SCAN is typically 20 to 30% too narrow, by our tests."], "structure": {"cell": {"a": 9.723, "b": 5.653, "c": 4.708}, "sites": [["Mg", "8b", 0.1633, 0.1662, 0], ["P", "4a", 0, 0.338, 0.478], ["N", "4a", 0, 0.3901, 0.1236], ["N", "8b", 0.1405, 0.1968, 0.5498]], "relaxed_in": "r²SCAN", "starting_structure": "a calculated one from the Materials Project"}, "values": {"binding_energy_from_the_valence_band_top_eV": 48.23, "counted_from": "the valence band's top"}, "ground_state": {"method": "r²SCAN", "program": "dft", "energy_above_hull_meV_per_atom": 0, "magnetic_order": "none"}, "notes_on_the_results": {"notes": ["The same calculation in plain r²SCAN gives 50.17 eV. Part of that difference is the core's own, and alike in all of the element's crystals."]}, "run_times": {"this_property": ["HSE06 single point (12 atoms, 36 k-points): 9 s on 16 vCPUs (AMD EPYC).", "r²SCAN DFPT permittivity and Born charges with their ground state (12 atoms, 72 k-points, further k-points of its own for the field's response): 5 s on 16 vCPUs (AMD EPYC).", "pydefect, image-charge correction: 2 s on 4 vCPUs (Intel Xeon).", "HSE06 ΔSCF core-level binding energy from a ground state and a spin-polarised core-hole run (72 atoms, 6 k-points): 23 min on 16 vCPUs (AMD EPYC).", "r²SCAN single point (12 atoms, 36 k-points): 7 s on 4 vCPUs (AMD EPYC).", "r²SCAN ΔSCF core-level binding energy from a ground state and a spin-polarised core-hole run (72 atoms, 6 k-points): 52 s on 16 vCPUs (AMD EPYC).", "Together these used 6.3 vCPU-hours."]}}